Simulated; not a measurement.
{"formula": "Sr2Rh4SnBi3", "space_group": "P-4m2", "property": "magnetic moments under pressure", "method": {"name": "r²SCAN, from cells of slightly less and more volume with the shape and atoms relaxed, at 0 K", "program": "dft", "known_error": "In our tests of r²SCAN on three strongly magnetic metals, the net moment's fall with pressure was within 12% of the measured one in two of them, but three times too small in YFe₂, and in 29 crystals whose d ln m/d ln V was 1 or more, another meta-GGA found no magnetic order in half, and typically differed by a factor of two in the rest."}, "notes": ["The values leave out spin–orbit coupling.", "The remaining notes are on the crystal's structure and ground state.", "The magnetic orders were compared without spin–orbit coupling, which is strong on Rh, and can change which is lowest."], "caution": "The crystal's structure or ground state is in some doubt; see the notes after the results.", "values": {"log_moment_slope_with_log_volume": 3.29, "hydrostatic_bulk_modulus_GPa": 88.5}, "structure": {"cell": {"a": 4.638, "c": 10.94}, "sites": [["Sr", "2g", 0, 0.5, 0.2487], ["Rh", "1a", 0, 0, 0], ["Rh", "1b", 0.5, 0.5, 0], ["Rh", "2g", 0, 0.5, 0.6247], ["Sn", "1c", 0.5, 0.5, 0.5], ["Bi", "1d", 0, 0, 0.5], ["Bi", "2g", 0, 0.5, 0.8708]], "relaxed_in": "r²SCAN", "starting_structure": "a calculated one from the Alexandria database"}, "ground_state": {"method": "r²SCAN", "program": "dft", "energy_above_hull_meV_per_atom": 43, "magnetic_order": "ferromagnetic", "kind_of_order_is_decided_in_this_method": false}, "notes_on_the_results": {"notes": ["With 2% less and more volume (steps of 0.02 in ln V), and the shape and atoms relaxed, in the same magnetic order, the pressure changes by +1.86 and −1.68 GPa, which is a bulk modulus of 88.5 GPa. Each 1% of volume changes a by 0.39% and c by 0.22%.", "The integral of the spin density's size, which is 0.08 μB per atom, changes by −7.25% when squeezed and by +5.92% when stretched, so d ln m/d ln V is 3.29. The net moment changes by −0.044 and +0.036 μB per formula unit.", "The remaining notes are on the crystal's structure and ground state.", "The magnetic order is undecided, since the lowest states are too close to rank with confidence. DFT often gives a metal weak moments that the real one lacks, so this one's may not be real."]}, "run_times": {"this_property": ["r²SCAN relaxation in a fixed cell, 5 runs (10 atoms, 384 k-points, spin-polarised): from 29 s (2 steps) to 44 s (4 steps) on 16 vCPUs, summing to 2.9 min."]}}